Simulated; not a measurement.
{"formula": "BaAl2Ge2", "space_group": "Pnma", "property": "surface energy and work function", "of": {"face": "(1 0 1)", "terminations": ["Ba (out of BaAl), with Al at 0.63 Å beneath it as cut", "Ge, with Al (out of BaAl) at 0.23 Å and BaAl at 1.36 Å beneath it as cut"]}, "method": {"name": "r²SCAN on a slab", "program": "dft", "known_error": "In our r²SCAN tests, work functions were 0.2 eV too low on average and up to 0.7 (37 faces of 16 crystals), and five elements' mean surface energies within 21% of measurement; compounds' are untested."}, "notes": ["The surface stress is rough: in our test on one face of a metal, it went from 0.8 to 1.9 N/m with the mesh and the thickness.", "The cut isn't flat, but goes round some atoms.", "The slab's two sides differ, so its energy and stress are their means, and any pair of numbers is in the order of the terminations.", "The slab is bare and stoichiometric. A learned potential (PET-OMat) chose its cut and starting positions, from which r²SCAN relaxed it, with its middle held. A reconstruction may have been missed, and no other thickness was tried."], "caution": "The crystal's structure or ground state is in some doubt; see the notes after the results.", "structure": {"cell": {"a": 10.271, "b": 4.272, "c": 10.99}, "sites": [["Ba", "4c", 0.2484, 0.25, 0.1752], ["Al", "4c", 0.0411, 0.25, 0.8833], ["Al", "4c", 0.1003, 0.25, 0.4528], ["Ge", "4c", 0.3527, 0.25, 0.4594], ["Ge", "4c", 0.4769, 0.25, 0.843]], "relaxed_in": "r²SCAN", "starting_structure": "a measured one from the Crystallography Open Database", "slab": {"atoms": 40, "thickness_A": 15.0, "surface_cell": {"a": 4.27, "b": 15.04, "gamma": 90.0}}}, "values": {"mean_surface_energy_J_per_m2": 0.82, "work_function_eV": [2.57, 4.38], "mean_tensile_surface_stress_averaged_over_directions_N_per_m": 0.8, "outer_atoms_move_out_from_slab_middle_A": [{"Ba": -0.23}, {"Ge": 0.21}]}, "ground_state": {"method": "r²SCAN", "program": "dft", "energy_above_hull_meV_per_atom": 0, "magnetic_order": "none"}, "notes_on_the_results": {"notes": ["The cut breaks 17.1 Ba–Al (3.41 to 3.85 Å), 10.9 Ba–Ge (3.30 to 3.65 Å) and 6.2 Al–Ge (2.57 to 2.59 Å) bonds per nm², for the two new faces together.", "Another cut of this face gives 0.8 J/m², as the mean of its two sides.", "The remaining notes are on the crystal's structure and ground state.", "The ground state's bands, in r²SCAN, touch or overlap only slightly, and that functional can close a real gap."]}, "run_times": {"this_property": ["The learned potential PET-OMat, first guess at the structure, which DFT may not use (20 atoms): 7 s on 4 vCPUs (Intel Xeon).", "The learned potential PET-OMat, screening and relaxations of candidate slabs, 3 runs (at most 112 atoms): from 81 s (1 face) to 5.0 min (12 faces) on 16 vCPUs (AMD EPYC), summing to 9.4 min.", "r²SCAN relaxation in a fixed cell, 4 runs (cell with vacuum): from 31 s (20 atoms, 36 k-points, 4 steps) to 73 s (40 atoms, 36 k-points, 5 steps) on 16 vCPUs (AMD EPYC), summing to 4.1 min.", "r²SCAN single point, 7 runs: from 24 s (20 atoms, 455 k-points) to 91 s (40 atoms, 52 k-points, cell with vacuum) on 16 vCPUs (AMD EPYC), summing to 6.6 min.", "Together these used 5.4 vCPU-hours.", "These runs were for 4 cuts of its faces together."]}}